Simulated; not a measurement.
{"formula": "SrFe3Cr9O19", "space_group": "P6_3/mmc", "property": "effective masses", "method": {"name": "r²SCAN+U without spin–orbit coupling or phonons, as the bare bands' conductivity masses, averaged over each edge's carriers at 300 K", "program": "The DFT code and BoltzTraP2 26.3.1"}, "notes": ["A carrier's mass is the harmonic mean over directions.", "The distance to the next band is the least at one k-point, among the states within 0.1 eV of the edge.", "A density-of-states mass is that of one band with both spins which would hold as many carriers.", "The moments are held in their order, which a real crystal may have lost at 300 K. Another order, even of nearly the same energy, can halve or double a heavy mass.", "Values are capped at 50 mₑ. A heavier mass is only rough, and the interpolation's noise can make it far too light.", "These masses can depend strongly on the U, and with the same U two codes differed by a quarter in one of our tests. Real carriers in such a crystal may hop as small polarons, which are left out.", "The remaining notes are on the crystal's structure and ground state.", "In our tests on oxides, the gap in r²SCAN with a U missed measured ones by 0.5 eV on average, and was about as often too wide as too narrow.", "r²SCAN+U can choose the wrong magnetic order, or give one to a crystal that really has none."], "caution": "Some of these results are doubtful; see the notes after them.", "values": {"electron_mass_mₑ": 5.6, "electron_masses_by_direction_mₑ": {"in the ab plane": 3.8, "along c": "over 50"}, "electron_density_of_states_mass_mₑ": 5.3, "effective_density_of_conduction_states_at_300_K_per_cm3": 3.1e+20, "conduction_bottom_at": "Γ", "distance_to_the_next_conduction_band_of_its_spin_eV": 0.0, "distance_to_the_conduction_bottom_of_the_other_spin_eV": 1.69, "hole_mass_mₑ": 13, "hole_masses_by_direction_mₑ": {"in the ab plane": 9.0, "along c": "over 50"}, "hole_density_of_states_mass_mₑ": 5.1, "effective_density_of_valence_states_at_300_K_per_cm3": 2.9e+20, "valence_top_at": "Γ", "distance_to_the_next_valence_band_of_its_spin_eV": 0.0, "distance_to_the_valence_top_of_the_other_spin_eV": 1.36}, "structure": {"cell": {"a": 5.841, "c": 22.646}, "sites": [["Sr", "2c", "1/3", "2/3", 0.25], ["Fe", "2b", 0, 0, 0.25], ["Fe", "4f", "1/3", "2/3", 0.5276], ["Cr", "2a", 0, 0, 0], ["Cr", "4f", "1/3", "2/3", 0.6918], ["Cr", "12k", 0.1678, 0.3356, 0.1084], ["O", "4e", 0, 0, 0.1523], ["O", "4f", "1/3", "2/3", 0.0571], ["O", "6h", 0.8148, 0.6296, 0.25], ["O", "12k", 0.1538, 0.3076, 0.5534], ["O", "12k", 0.4928, 0.9856, 0.1516]], "relaxed_in": "r²SCAN+U (U = 2.5 eV on Fe and 1 eV on Cr)", "starting_structure": "a guess, made by putting other elements into another crystal's structure, and relaxing or resizing it with learned potentials"}, "ground_state": {"method": "r²SCAN+U", "program": "dft", "energy_above_hull_meV_per_atom": 0, "magnetic_order": "ferrimagnetic"}, "notes_on_the_results": {"notes": ["Electrons, whose edge lies at Γ: 3.77 mₑ in the ab plane and 1500 along c, with a harmonic mean of 5.64. Their density-of-states mass, that of one band with both spins which would hold as many carriers as all their valleys do, is 5.29 mₑ. Four bands of one spin meet at the edge, to within 5 meV. The other spin's edge lies about 1.69 eV higher.", "Holes, whose edge lies at Γ: 9.04 mₑ in the ab plane and 55 along c, with a harmonic mean of 12.5. Their density-of-states mass, that of one band with both spins which would hold as many carriers as all their valleys do, is 5.07 mₑ. At the edge's own wavevector, the next band of its spin lies 0.02 eV lower. Among the states within 0.1 eV of the edge, that vertical distance falls to zero. The other spin's edge lies about 1.36 eV lower.", "The gap of these bands, 0.75 eV, is well under HSE06's, 1.84, but HSE06 can overstate the gaps of such compounds, so either may be the nearer."], "on_the_method": {"known_error": "We have no test on magnets or on bands as narrow as its electrons' and holes', whose masses depend strongly on the functional and the U, and whose real carriers often hop as small polarons."}}, "run_times": {"this_property": ["r²SCAN+U single point with band energies, 6 runs (64 atoms, 98 k-points, spin-polarised): from 37 s (bands at 16 k-points) to 14 min (bands at 160 k-points) on 16 vCPUs, summing to 45 min.", "BoltzTraP2, band interpolation and Boltzmann transport (64 atoms, 24 bands, 30 irreducible k-points): 6 s on 4 vCPUs (AMD EPYC).", "Together these used 12 vCPU-hours."]}}